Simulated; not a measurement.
{"formula": "C18H20Ag2N4O6S2", "space_group": "P-1", "property": "Bader charges", "method": {"name": "r²SCAN+rVV10, with Bader's analysis of the density", "program": "our DFT code", "known_error": "In our tests on over 100 crystals, our DFT code's and VASP's mean charges of an element differed by 0.01 e in the median, and by about 0.3 e at most, in perchlorates, where our DFT code's match a calculation with all the electrons."}, "notes": ["Sites are numbered by element in the order of the structure's list, and are given only where an element's atoms differ by 0.05 e or more.", "A Bader charge is not an oxidation state: in a salt it's usually smaller, and in an alloy it also counts how the atoms share the space.", "Our own script averages the atoms' charges, and gives any maximum of the density on a bond between two like atoms of a non-metal or metalloid to those atoms.", "The remaining notes are on the crystal's structure and ground state.", "r²SCAN+rVV10 puts Cu's and Ag's filled d levels too high, so such a compound's gap is typically 0.6 to 1.1 eV too narrow, and can close."], "values": {"mean_charges_e": {"Ag": 0.59, "C": 0.17, "O": -1.32, "N": -1.29, "H": 0.12, "S": 3.15}, "charges_of_unlike_sites_e": {"C1": 0.02, "C2": -0.03, "C3": -0.04, "C4": 0.35, "C5": 1.5, "C6": 0.0, "C7": 0.0, "C8": 0.0, "C9": -0.23, "O1": -1.38, "O2": -1.22, "O3": -1.38, "N1": -1.46, "N2": -1.12, "H1": -0.02, "H2": 0.03, "H3": 0.09, "H4": 0.06, "H5": 0.42, "H6": 0.03, "H7": 0.0, "H8": 0.11, "H9": 0.4, "H10": 0.09}, "mean_basin_volumes_Å3": {"Ag": 21.8, "C": 9.3, "O": 18.2, "N": 13.5, "H": 6.1, "S": 5.7}}, "structure": {"cell": {"a": 7.318, "b": 7.599, "c": 9.796, "alpha": 109.76, "beta": 94, "gamma": 93.53}, "sites": [["Ag", "2i", 0.0564, 0.1066, 0.1651], ["C", "2i", 0.0562, 0.9345, 0.4453], ["C", "2i", 0.2182, 0.4858, 0.1552], ["C", "2i", 0.2073, 0.3715, 1.0086], ["C", "2i", 0.2458, 1.0229, 0.4403], ["C", "2i", 0.3278, 0.826, 0.9856], ["C", "2i", 0.3745, 0.4996, 0.2495], ["C", "2i", 0.3523, 0.2682, 0.9514], ["C", "2i", 0.4939, 0.721, 0.9544], ["C", "2i", 0.4858, 0.6074, 0.8092], ["O", "2i", 0.1547, 0.4775, 0.6661], ["O", "2i", 0.3039, 0.9309, 0.1096], ["O", "2i", 0.328, 0.732, 0.6158], ["N", "2i", 0.2099, 0.7947, 0.8657], ["N", "2i", 0.235, 0.1819, 0.3868], ["H", "2i", 0.0188, 0.1086, 0.664], ["H", "2i", 0.0724, 0.8069, 0.4709], ["H", "2i", 0.1029, 0.562, 0.1987], ["H", "2i", 0.0833, 0.3614, 0.9382], ["H", "2i", 0.1935, 0.2938, 0.4658], ["H", "2i", 0.3235, 0.9204, 0.3657], ["H", "2i", 0.3217, 0.0669, 0.549], ["H", "2i", 0.3816, 0.5856, 0.3639], ["H", "2i", 0.3639, 0.2206, 0.3687], ["H", "2i", 0.3444, 0.1783, 0.838], ["S", "2i", 0.282, 0.6446, 0.7208]], "relaxed_in": "r²SCAN+rVV10", "starting_structure": "a measured one from the Crystallography Open Database"}, "ground_state": {"method": "r²SCAN+rVV10", "program": "our DFT code", "energy_above_hull_meV_per_atom": 240, "magnetic_order": "none"}, "notes_on_the_results": {"notes": ["The remaining notes are on the crystal's structure and ground state.", "Its volume ends 5% smaller than in the measured structure from which it began. The calculation leaves out thermal and zero-point expansion."]}, "run_times": {"this_property": ["Our DFT code, r²SCAN+rVV10 single point with Bader charges (52 atoms, 96 k-points): 41 s on 16 vCPUs (AMD EPYC)."]}}